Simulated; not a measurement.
{"formula": "Cs2MgGeBr6", "space_group": "Fm-3m", "property": "effective masses", "method": {"name": "r²SCAN+rVV10 without spin–orbit coupling or phonons, as the bare bands' conductivity masses, averaged over each edge's carriers at 300 K", "program": "The DFT code and BoltzTraP2 26.3.1", "known_error": "In our tests against HSE06 with spin–orbit coupling, r²SCAN's mean masses were 8% off for the electrons of 12 semiconductors and 13% off for the holes of nine, which were mostly too light."}, "notes": ["The distance to the next band is the least at one k-point, among the states within 0.1 eV of the edge.", "The remaining notes are on the crystal's structure and ground state.", "The gap of a halide in r²SCAN+rVV10 is typically 25 to 35% too narrow, by our tests."], "structure": {"cell": {"a": 10.871}, "sites": [["Cs", "8c", 0.25, 0.25, 0.25], ["Mg", "4a", 0, 0, 0], ["Ge", "4b", 0.5, 0.5, 0.5], ["Br", "24e", 0.2453, 0, 0]], "relaxed_in": "r²SCAN+rVV10", "starting_structure": "a calculated one from the Alexandria database"}, "values": {"electron_mass_mₑ": 0.34, "electron_density_of_states_mass_mₑ": 0.86, "effective_density_of_conduction_states_at_300_K_per_cm3": 2e+19, "conduction_bottom_at": "L", "distance_to_the_next_conduction_band_eV": 1.68, "hole_mass_mₑ": 1.3, "hole_density_of_states_mass_mₑ": 5.8, "effective_density_of_valence_states_at_300_K_per_cm3": 3.5e+20, "valence_top_at": "W", "distance_to_the_next_valence_band_eV": 0.44}, "ground_state": {"method": "r²SCAN+rVV10", "program": "dft", "energy_above_hull_meV_per_atom": 34, "magnetic_order": "none"}, "run_times": {"this_property": ["r²SCAN+rVV10 single point with band energies, 2 runs (10 atoms, 3×3×3 k-mesh): 12 s (bands at 16 k-points) and 13 s (bands at 29 k-points) on 4 vCPUs (Intel Xeon).", "r²SCAN+rVV10 single point with band energies, 4 runs (10 atoms, 3×3×3 k-mesh): from 8 s to 24 s (both of those: bands at 320 k-points) on 16 vCPUs, summing to 52 s.", "BoltzTraP2, band interpolation and Boltzmann transport (10 atoms, 2 bands, 285 irreducible k-points): 6 s on 4 vCPUs (Intel Xeon).", "Together these used 16 vCPU-minutes."]}}